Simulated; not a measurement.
{"formula": "ZrO2", "space_group": "Pnma", "property": "effective masses", "method": {"name": "r²SCAN without spin–orbit coupling or phonons, as the bare bands' conductivity masses, averaged over each edge's carriers at 300 K", "program": "The DFT code and BoltzTraP2 26.3.1", "known_error": "In our tests against HSE06 with spin–orbit coupling, r²SCAN's mean masses were 8% off for the electrons of 12 semiconductors and 13% off for the holes of nine, which were mostly too light."}, "notes": ["A carrier's mass is the harmonic mean over directions.", "The distance to the next band is the least at one k-point, among the states within 0.1 eV of the edge.", "Coordinates of k are in the reciprocal axes of the conventional cell.", "The remaining notes are on the crystal's structure and ground state.", "The gap in r²SCAN is typically 20 to 30% too narrow, by our tests."], "values": {"electron_mass_mₑ": 1.3, "electron_masses_by_direction_mₑ": {"along b": 0.91, "along c": 0.94, "along a": 12}, "electron_density_of_states_mass_mₑ": 4.3, "effective_density_of_conduction_states_at_300_K_per_cm3": 2.3e+20, "conduction_bottom_at": "near k = (0.42, 0.31, 0)", "distance_to_the_next_conduction_band_eV": 0.0, "hole_mass_mₑ": 2.8, "hole_masses_by_direction_mₑ": {"along c": 2.0, "along b": 2.0, "along a": 14}, "hole_density_of_states_mass_mₑ": 4.8, "effective_density_of_valence_states_at_300_K_per_cm3": 2.7e+20, "valence_top_at": "Γ", "distance_to_the_next_valence_band_eV": 0.0}, "structure": {"cell": {"a": 10.404, "b": 3.487, "c": 3.771}, "sites": [["Zr", "4c", 0.1198, 0.25, 0.2513], ["O", "4c", 0.0275, 0.25, 0.7412], ["O", "4c", 0.2841, 0.25, 0.6131]], "relaxed_in": "r²SCAN", "starting_structure": "a calculated one from the Materials Project"}, "ground_state": {"method": "r²SCAN", "program": "dft", "energy_above_hull_meV_per_atom": 29, "magnetic_order": "none"}, "notes_on_the_results": {"notes": ["The remaining notes are on the crystal's structure and ground state.", "The crystal lies 29 meV per atom above another structure of this formula, a measured one (COD 2300296) in space group P2_1/c."]}, "run_times": {"this_property": ["r²SCAN single point with band energies, 3 runs (12 atoms, 72 k-points): from 6 s (bands at 1 k-point) to 13 s (bands at 80 k-points) on 4 vCPUs (Intel Xeon), summing to 26 s.", "r²SCAN single point with band energies, 4 runs (12 atoms, 72 k-points): from 13 s (bands at 250 k-points) to 18 s (bands at 320 k-points) on 16 vCPUs (Intel Xeon), summing to 60 s.", "BoltzTraP2, band interpolation and Boltzmann transport (12 atoms, 7 bands, 585 irreducible k-points): 42 s on 4 vCPUs (AMD EPYC).", "Together these used 21 vCPU-minutes."]}}